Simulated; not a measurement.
{"formula": "SrAl2Ge2", "space_group": "P-3m1", "property": "band gap", "method": {"name": "HSE06, without phonons or spin–orbit coupling", "program": "dft", "known_error": "In our tests HSE06 closed several narrow gaps, of up to 0.3 eV, and an optical one of 0.75 eV. A zero can also be false where the real crystal has a lower symmetry."}, "caution": "The crystal's structure or ground state is in some doubt; see the notes after the results.", "structure": {"cell": {"a": 4.226, "c": 7.47}, "sites": [["Sr", "1a", 0, 0, 0], ["Al", "2d", "1/3", "2/3", 0.3763], ["Ge", "2d", "1/3", "2/3", 0.7266]], "relaxed_in": "r²SCAN", "starting_structure": "a calculated one from the Materials Project"}, "values": {"band_gap_eV": 0.0}, "ground_state": {"method": "r²SCAN", "program": "dft", "energy_above_hull_meV_per_atom": 0, "band_gap_eV": 0.0, "magnetic_order": "none"}, "notes_on_the_results": {"notes": ["The valence and conduction bands overlap, by at least 0.04 eV.", "The remaining notes are on the crystal's structure and ground state.", "Learned potentials relaxed some other structures of this formula and put them higher, and DFT didn't calculate them, so one may still be lower.", "The ground state's bands, in r²SCAN, touch or overlap only slightly, and that functional can close a real gap."]}, "run_times": {"this_property": ["HSE06 single point with band energies (5 atoms, 196 k-points, bands at 2 k-points): 29 s on 16 vCPUs (Intel Xeon)."]}}